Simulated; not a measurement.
{"material": "amorphous Ga₅₀Sn₅₀ oxide", "family": "amorphous oxide semiconductors", "design": {"base": "Sn", "second": "Ga", "second_percent": 50, "third": null, "third_percent": 0, "fourth": null, "fourth_percent": 0}, "nominal_atomic_percent": {"Ga": 18.18, "O": 63.64, "Sn": 18.18}, "method": "One cell of this glass, which learned potentials quenched from the melt and DFT then relaxed. One cell's values scatter about the glass's. Springs kept the hot anions from pairing. So fast a quench leaves more disorder than a real glass has, and the composition may really crystallise or unmix. VASP then calculated the cells in r²SCAN+rVV10 at one k-point, without spin. A cell counts as relaxed if no force is over 0.15 eV/Å. A learned potential proposes how the ions follow a strain or a field, and directions in which it slides are pinned. That can leave one cell's modulus a fifth too high. The moduli are Voigt's averages, an upper bound. Neighbours are counted within 1.32 times the cation's usual distance to its three nearest anions, and their means are over the cations. The mean bond length averages each kind of bond's median. The formation energy is from the elements' crystals and molecules, whose runs had their own cutoff and k-meshes, with no correction. The electrons' responses are plain r²SCAN's. ε∞ is from our DFT code, by perturbation theory on a 3×3×3 mesh, with the cells as VASP had relaxed them. The ions' part of κ is VASP's, with Born charges from a finite field at one k-point. The spectrum is VASP's, of independent electrons on a 3×3×3 mesh, with the empty bands raised by HSE06's shift. Tauc's line is fitted where α is 30,000 to 200,000 per cm, and no gap is given where it ends well below the cells' lowest transitions. The index is at 633 nm, from our DFT code's ε∞, with that spectrum's dispersion.", "check_against_measurements": {"summary": "Against measurements on dense films and bulk glasses of oxides and oxynitrides, this method's mean error, and its root-mean-square error in a change, were: density 1% low and 5% (45 cases); Young's modulus 18% low and 21% (29 cases); index 1% high and 3% (34 cases); dielectric constant κ 3% low and 37% (76 cases); Tauc gap 13% low and 23% (31 cases, and 1 with no value). Over amorphous materials of all sorts, they were 1% high and 2% for 50 bond lengths, and 1% high and 13% for 53 coordination numbers. No formation energy or thermal conductivity was compared. Those cases had ε∞ from VASP's finite field at one k-point, so the index and κ with our DFT code's ε∞ haven't been compared with measurements.", "properties": {"density": {"bar": "met", "least_change_taken_as_resolved": "12%"}, "Young's modulus": {"bar": "missed, with an error in a change of 21% (23% among films), against a bar of 11% and 64% for predicting no change", "least_change_taken_as_resolved": "26%"}, "refractive index": {"bar": "missed, with an error in a change of 4.1% among films, against a bar of 3.5% and 19% for predicting no change", "least_change_taken_as_resolved": "7%"}, "dielectric constant κ": {"bar": "missed, with an error in a change of 37% (45% among films), against a bar of 15% and 90% for predicting no change", "least_change_taken_as_resolved": "57%"}, "mean bond length": {"bar": "missed, with an error in a change of 2.7% among films, against a bar of 2% and 22% for predicting no change", "least_change_taken_as_resolved": "4%"}, "mean coordination number": {"bar": "missed, with an error in a change of 13% (15% among films), against a bar of 10% and 69% for predicting no change", "least_change_taken_as_resolved": "17%"}}}, "atoms_in_the_cell": {"Ga": 18, "O": 63, "Sn": 18}, "density_g_per_cm3": 6.097, "youngs_modulus_gpa": 126.82, "mean_coordination": 5.167, "mean_bond_length_angstrom": 1.99, "formation_energy_ev_per_atom": -1.866, "static_dielectric_constant": 13.42, "refractive_index": 2.057, "tauc_gap_ev": 2.448, "bulk_modulus_gpa": 116.853, "shear_modulus_gpa": 48.07, "electronic_dielectric_constant": 4.052, "hse06_gap_between_levels_at_gamma_ev": 2.214, "failures": [], "structure_from_the_learned_potential": {"cubic_cell_side_angstrom": 10.63, "positions_angstrom": {"Ga": [[3.925, 10.373, 4.942], [10.023, 2.211, 3.29], [7.313, 5.594, 4.535], [0.17, 3.778, 0.546], [7.015, 2.517, 3.737], [6.616, 0.204, 6.242], [1.479, 5.512, 2.874], [2.445, 2.729, 4.792], [4.639, 8.519, 7.54], [6.605, 8.667, 3.366], [2.151, 7.608, 5.5], [9.032, 4.299, 8.539], [8.212, 4.461, 1.379], [9.475, 7.37, 2.846], [8.953, 10.503, 8.872], [5.849, 4.866, 9.559], [6.645, 2.977, 6.894], [7.636, 7.033, 8.007]], "O": [[10.399, 0.409, 2.08], [1.404, 4.125, 4.137], [1.056, 8.509, 7.222], [7.364, 4.265, 3.163], [3.376, 4.21, 5.991], [7.401, 9.751, 4.738], [2.319, 9.428, 5.059], [5.045, 4.171, 7.973], [5.738, 1.914, 2.585], [7.438, 5.263, 8.568], [5.601, 9.352, 9.011], [1.008, 2.322, 10.607], [5.489, 6.488, 4.597], [5.275, 1.287, 0.107], [5.951, 7.136, 7.274], [5.894, 7.391, 2.012], [4.098, 4.462, 2.58], [2.63, 6.73, 3.859], [9.032, 7.735, 7.104], [7.878, 7.332, 3.874], [10.54, 0.775, 8.229], [9.827, 3.578, 2.109], [3.222, 6.889, 1.394], [8.228, 0.684, 10.281], [2.148, 5.04, 8.647], [1.5, 4.97, 1.068], [9.202, 3.947, 10.329], [6.611, 9.824, 1.643], [4.047, 4.037, 10.313], [3.37, 1.664, 1.777], [4.856, 9.63, 3.496], [3.516, 7.184, 6.73], [10.213, 0.231, 5.507], [10.484, 4.106, 7.344], [8.362, 2.704, 7.654], [8.806, 6.211, 1.357], [6.52, 4.123, 0.53], [4.145, 9.301, 0.639], [4.948, 6.507, 9.929], [3.287, 9.852, 8.147], [10.128, 9.147, 9.456], [8.112, 10.294, 7.243], [7.611, 7.798, 9.796], [6.914, 1.827, 5.397], [5.831, 1.394, 7.613], [9.673, 2.956, 4.96], [10.302, 8.605, 4.194], [1.592, 2.33, 6.468], [1.205, 1.603, 3.593], [3.783, 1.511, 4.795], [0.473, 7.625, 1.346], [8.853, 8.758, 1.624], [8.629, 5.484, 5.778], [1.758, 10.237, 10.461], [10.469, 5.983, 3.561], [5.099, 9.76, 6.219], [1.026, 6.25, 6.135], [3.056, 1.767, 8.806], [2.094, 7.434, 9.679], [2.134, 9.935, 2.39], [6.279, 4.358, 5.699], [10.015, 6.222, 9.192], [8.33, 1.426, 2.968]], "Sn": [[1.32, 9.992, 8.528], [2.92, 3.372, 7.749], [4.848, 5.593, 6.379], [4.426, 6.356, 2.932], [4.832, 3.127, 1.264], [1.562, 1.028, 1.279], [10.181, 2.067, 6.711], [4.821, 0.199, 1.855], [9.496, 7.58, 0.015], [0.815, 10.238, 3.946], [2.182, 8.546, 0.879], [0.926, 6.68, 8.081], [5.827, 8.202, 0.105], [4.642, 0.575, 8.985], [2.977, 5.704, 10.408], [8.469, 0.08, 1.469], [9.029, 9.124, 5.737], [10.41, 4.885, 5.301]]}}, "structure_relaxed_by_dft": {"cubic_cell_side_angstrom": 10.622, "positions_angstrom": {"Ga": [[3.927, 10.363, 4.943], [10.023, 2.219, 3.294], [7.306, 5.593, 4.547], [0.17, 3.788, 0.538], [7.013, 2.523, 3.746], [6.613, 0.204, 6.237], [1.475, 5.52, 2.868], [2.458, 2.735, 4.778], [4.641, 8.499, 7.547], [6.601, 8.659, 3.359], [2.14, 7.609, 5.5], [9.035, 4.291, 8.53], [8.202, 4.456, 1.38], [9.464, 7.368, 2.844], [8.942, 10.497, 8.871], [5.837, 4.862, 9.556], [6.637, 2.977, 6.907], [7.644, 7.011, 7.991]], "O": [[10.398, 0.381, 2.07], [1.402, 4.123, 4.124], [1.046, 8.514, 7.202], [7.367, 4.271, 3.164], [3.36, 4.207, 5.974], [7.407, 9.753, 4.724], [2.313, 9.434, 5.064], [5.022, 4.165, 7.966], [5.744, 1.906, 2.58], [7.425, 5.237, 8.555], [5.62, 9.349, 9.009], [1.01, 2.325, 10.593], [5.471, 6.493, 4.595], [5.259, 1.291, 0.106], [5.954, 7.122, 7.256], [5.897, 7.37, 2.002], [4.098, 4.458, 2.585], [2.628, 6.742, 3.853], [9.047, 7.727, 7.094], [7.872, 7.326, 3.887], [10.535, 0.774, 8.224], [9.831, 3.591, 2.113], [3.224, 6.891, 1.389], [8.216, 0.694, 10.282], [2.141, 5.042, 8.64], [1.5, 4.984, 1.056], [9.182, 3.935, 10.324], [6.602, 9.82, 1.629], [4.037, 4.039, 10.315], [3.361, 1.67, 1.777], [4.852, 9.605, 3.491], [3.495, 7.167, 6.749], [10.206, 0.24, 5.493], [10.498, 4.087, 7.339], [8.366, 2.685, 7.657], [8.801, 6.209, 1.357], [6.51, 4.115, 0.537], [4.141, 9.297, 0.633], [4.935, 6.515, 9.907], [3.287, 9.83, 8.146], [10.126, 9.139, 9.457], [8.11, 10.277, 7.237], [7.611, 7.779, 9.787], [6.928, 1.828, 5.405], [5.821, 1.389, 7.615], [9.656, 2.96, 4.96], [10.3, 8.6, 4.187], [1.59, 2.309, 6.45], [1.21, 1.604, 3.581], [3.806, 1.516, 4.776], [0.474, 7.631, 1.352], [8.834, 8.751, 1.625], [8.615, 5.462, 5.812], [1.76, 10.239, 10.453], [10.454, 5.983, 3.57], [5.102, 9.736, 6.213], [1.016, 6.243, 6.131], [3.04, 1.754, 8.787], [2.082, 7.444, 9.666], [2.148, 9.923, 2.393], [6.264, 4.349, 5.69], [10.0, 6.209, 9.176], [8.332, 1.431, 2.963]], "Sn": [[1.322, 9.986, 8.521], [2.893, 3.368, 7.738], [4.832, 5.587, 6.371], [4.42, 6.356, 2.926], [4.826, 3.119, 1.268], [1.558, 1.032, 1.279], [10.167, 2.058, 6.701], [4.809, 0.199, 1.857], [9.492, 7.571, 0.016], [0.818, 10.231, 3.936], [2.183, 8.546, 0.876], [0.923, 6.687, 8.071], [5.834, 8.203, 0.104], [4.634, 0.569, 8.981], [2.976, 5.71, 10.392], [8.461, 0.081, 1.476], [9.031, 9.121, 5.731], [10.398, 4.88, 5.299]]}}, "run_times": ["r²SCAN response to a field in our DFT code, 4 runs (99 atoms): 26 to 29 s each on one H100."]}